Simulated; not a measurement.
{"formula": "C7H9ClN4O2", "space_group": "P-1", "property": "effective masses", "method": {"name": "r²SCAN+rVV10 without spin–orbit coupling or phonons, as the bare bands' conductivity masses, averaged over each edge's carriers at 300 K", "program": "The DFT code and BoltzTraP2 26.3.1"}, "notes": ["A carrier's mass is the harmonic mean over directions.", "The distance to the next band is the least at one k-point, among the states within 0.1 eV of the edge.", "A density-of-states mass gives the effective density of states at 300 K, and can lie under the conductivity mass where a band isn't parabolic.", "Coordinates of k are in the reciprocal axes of the conventional cell.", "The remaining notes are on the crystal's structure and ground state.", "In a crystal of molecules, the gap in r²SCAN+rVV10 was typically 35 to 45% narrower than by G₀W₀ in our tests."], "caution": "Some of these results are doubtful; see the notes after them.", "structure": {"cell": {"a": 5.806, "b": 7.671, "c": 10.325, "alpha": 97.06, "beta": 107.61, "gamma": 97.24}, "sites": [["C", "2i", 0.0331, 0.2315, 0.1894], ["C", "2i", 0.2103, 0.6459, 0.4571], ["C", "2i", 0.3168, 0.7356, 0.373], ["C", "2i", 0.4033, 0.3734, 0.143], ["C", "2i", 0.4272, 0.2934, 0.3685], ["C", "2i", 0.4329, 0.1903, 0.5675], ["C", "2i", 0.4245, 0.2169, 0.044], ["H", "2i", 0.0445, 0.7302, 0.9105], ["H", "2i", 0.06, 0.7191, 0.7401], ["H", "2i", 0.0088, 0.0864, 0.1771], ["H", "2i", 0.0172, 0.586, 0.4154], ["H", "2i", 0.2434, 0.1398, 0.9858], ["H", "2i", 0.2831, 0.4563, 0.086], ["H", "2i", 0.4184, 0.5452, 0.8006], ["H", "2i", 0.4644, 0.8712, 0.8999], ["H", "2i", 0.4923, 0.7359, 0.0296], ["O", "2i", 0.0209, 0.375, 0.8141], ["O", "2i", 0.2288, 0.8528, 0.1727], ["N", "2i", 0.1672, 0.7387, 0.2358], ["N", "2i", 0.2928, 0.309, 0.242], ["N", "2i", 0.3083, 0.2051, 0.4424], ["N", "2i", 0.3309, 0.6315, 0.5839], ["Cl", "2i", 0.2667, 0.0804, 0.6553]], "relaxed_in": "r²SCAN+rVV10", "starting_structure": "a measured one from the Crystallography Open Database"}, "values": {"electron_mass_mₑ": 8.4, "electron_masses_by_direction_mₑ": {"at 10° from the normal to the ab plane": 3.8, "at 13° from [1−10]": 20, "at 23° from the normal to the bc plane": 25}, "electron_density_of_states_mass_mₑ": 9.7, "effective_density_of_conduction_states_at_300_K_per_cm3": 7.6e+20, "conduction_bottom_at": "near k = (0.03, −0.35, 0.55)", "distance_to_the_next_conduction_band_eV": 0.01, "hole_mass_mₑ": 12, "hole_masses_by_direction_mₑ": {"along a": 6.0, "at 2° from the normal to the ac plane": 18, "at 8° from the normal to the ab plane": 41}, "hole_density_of_states_mass_mₑ": 9.1, "effective_density_of_valence_states_at_300_K_per_cm3": 6.9e+20, "valence_top_at": "near k = (0.03, −0.35, 0.55)", "distance_to_the_next_valence_band_eV": 0.22}, "ground_state": {"method": "r²SCAN+rVV10", "program": "dft", "energy_above_hull_meV_per_atom": 391, "magnetic_order": "none"}, "notes_on_the_results": {"notes": ["HSE06 puts the conduction bottom at zone-boundary point k = (0, 0.5, −0.5), so the electrons' masses may differ from these.", "HSE06 puts the valence top at zone-boundary point k = (0, 0.5, −0.5), so the holes' masses may differ from these.", "The remaining notes are on the crystal's structure and ground state.", "Its volume ends 6% smaller than in the measured structure from which it began. The calculation leaves out thermal and zero-point expansion."], "on_the_method": {"known_error": "We have no test on crystals of molecules or on bands as narrow as its electrons' and holes', whose masses depend strongly on the functional, and whose real carriers often hop as small polarons."}}, "run_times": {"this_property": ["r²SCAN+rVV10 single point with band energies, 5 runs (46 atoms, 24 k-points): from 6 s (bands at 2 k-points) to 60 s (bands at 320 k-points) on 16 vCPUs, summing to 2.2 min.", "BoltzTraP2, band interpolation and Boltzmann transport (46 atoms, 4 bands, 342 irreducible k-points): 2 s on 4 vCPUs (AMD EPYC).", "Together these used 36 vCPU-minutes."]}}